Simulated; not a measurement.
{"formula": "Rb2Cu2PdBr6", "space_group": "C2/m", "property": "relaxed structure and formation energy", "method": {"name": "r²SCAN+rVV10", "program": "dft"}, "notes": ["A learned potential took the relaxation's first steps, and DFT finished it. No distortion of lower symmetry was looked for, except any that an order of spins or orbitals brings, so the crystal may be unstable against one.", "The hull is built from a list of measured and predicted phases of these elements, in the same method. Most of those were relaxed by a learned potential and then loosely by DFT, which in a few left the potential's cell as it was.", "In our tests the cohesive energies of 22 transition metals missed by 0.4 eV per atom on average, and a compound carries its elements' errors in proportion.", "A label such as Br1 counts that element's sites, in the structure's order.", "The formation energy is relative to bcc Rb, fcc Cu, fcc Pd (ferromagnetic in r²SCAN+rVV10, unlike the real metal; the moments lower that metal by about 10 meV per Pd atom) and solid Br₂.", "Our list of phases has no other structure of this formula, so none was compared.", "r²SCAN binds monovalent Cu in halides too weakly against divalent Cu and the metal, by 0.3 to 0.5 eV for each Cu atom in our tests against measurement. So it makes the real CuCl, CuBr and CuI unstable, and halides with less Cu too stable.", "r²SCAN+rVV10 puts Cu's and Ag's filled d levels too high, so such a compound's gap is typically 1 to 2 eV too narrow, and can close."], "caution": "Some of these results are doubtful; see the notes after them.", "values": {"formation_energy_eV_per_atom": -0.97, "energy_above_hull_meV_per_atom": 16, "cohesive_energy_eV_per_atom": 3.08, "band_gap_eV": 0.66, "gap_is_direct": false, "least_direct_gap_eV": 0.79, "density_g_per_cm3": 4.72, "volume_Å3_per_atom": 28.29, "magnetic_order": "none", "dimensions_of_bonding": 3, "is_polar": false, "nearest_neighbours_Å": {"Cu–Br": 2.33, "Pd–Br": 2.46, "Rb–Br": 3.41}, "neighbours": {"Rb": "8 Br at 3.41 to 3.73 Å and 1 Pd at 3.51 Å [4 more Br at 4.24 to 4.32 Å]", "Cu": "3 Br (1 at 2.33 and 2 at 2.37 Å) and 1 Cu at 2.74 Å [CuBr₃ trigonal plane]", "Pd": "4 Br at 2.46 Å [PdBr₄ square]", "Br1": "1 Cu at 2.33 Å and 4 Rb (1 at 3.41, 1 at 3.49 and 2 at 3.61 Å)", "Br2": "1 Cu at 2.37 Å, 1 Pd at 2.46 Å (Cu–Br–Pd 112°) and 2 Rb at 3.58 and 3.73 Å"}, "shortest_distances_of_other_pairs_Å": {"Cu–Pd": 4.0}, "lowest_mixture_of_other_formulas": [{"formula": "RbCuBr3", "space_group": "I4/mcm", "share_of_atoms": 0.455, "formation_energy_eV_per_atom": -1.071, "structure_is_from": "OQMD"}, {"formula": "Rb2CuPdBr6", "space_group": "Fm-3m", "share_of_atoms": 0.455, "formation_energy_eV_per_atom": -1.075, "structure_is_from": "Alexandria"}, {"formula": "PdCu", "space_group": "Pm-3m", "share_of_atoms": 0.091, "formation_energy_eV_per_atom": -0.121, "structure_is_from": "the Materials Project"}], "energy_above_that_mixture_meV_per_atom": 16}, "structure": {"cell": {"a": 14.346, "b": 7.2, "c": 6.079, "beta": 97.58}, "sites": [["Rb", "4i", 0.1993, 0, 0.7225], ["Cu", "4i", 0.4776, 0, 0.2737], ["Pd", "2a", 0, 0, 0], ["Br", "4i", 0.3144, 0, 0.2509], ["Br", "8j", 0.0758, 0.2375, 0.254]], "relaxed_in": "r²SCAN+rVV10", "before_relaxation": {"source": "a calculated one from the Alexandria database", "space_group": "C2/m", "cell": {"a": 14.832, "b": 7.26, "c": 6.549, "beta": 101.51}, "sites": [["Rb", "4i", 0.2043, 0, 0.7149], ["Cu", "4i", 0.47, 0, 0.2821], ["Pd", "2a", 0, 0, 0], ["Br", "4i", 0.3095, 0, 0.2475], ["Br", "8j", 0.0672, 0.2389, 0.2593]]}}, "notes_on_the_results": {"notes": ["With a gap as narrow as this crystal's, r²SCAN+rVV10 can put the wrong valley lowest, as it does in Ge.", "Through its 3 Br, Cu shares corners with 2 Pd. Through its 4 Br, Pd shares corners with 4 Cu. That count leaves out Rb.", "No lower state came from starting with parallel or opposed spins.", "The band gap is indirect, from the zone-boundary point k = (0, 0, 0.5) to the zone-boundary point k = (0.5, 0.5, −0.5). The least direct gap lies at the zone-boundary point k = (0.5, 0.5, −0.5). Here k is in the reciprocal axes of the conventional cell."], "on_the_method": {"known_error": "On compounds with a large volume per atom in our tests, it missed measured formation enthalpies by 0.06 eV per atom and volumes by 1.7% on average. Its competing phases and elements may have used any of our builds. Put on one zero, their energies agreed within 0.13 meV per atom in nine of ten, but about one magnetic run in fifty ended in another state."}}, "run_times": {"relaxation_and_ground_state": ["The learned potential PET-MAD, first guess at the structure, which DFT may not use (11 atoms): 14 s on 4 vCPUs (AMD EPYC).", "r²SCAN+rVV10 single point, 3 runs (11 atoms): from 13 s (48 k-points, light settings) to 33 s (32 k-points, spin-polarised) on 4 vCPUs (Intel Xeon), summing to 73 s.", "r²SCAN+rVV10 single point, 2 runs (11 atoms): 10 s (147 k-points) and 17 s (192 k-points) on 16 vCPUs (Intel Xeon).", "r²SCAN+rVV10 relaxation (11 atoms, 60 k-points, 6 steps): 11 s on 16 vCPUs (Intel Xeon).", "r²SCAN+rVV10 single point with band energies, 2 runs (11 atoms, 80 k-points): 6 s (bands at 21 k-points) and 12 s (bands at 116 k-points) on 16 vCPUs (AMD EPYC).", "Together these used 21 vCPU-minutes."]}}